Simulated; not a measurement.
{"formula": "Cu3AuIn", "space_group": "Imma", "property": "electric field gradients and quadrupole couplings", "method": {"name": "r²SCAN", "program": "dft", "known_error": "These runs use's own PAW data, which differ from the ground state's."}, "notes": ["The gradients are for atoms at rest. Vzz is the tensor's principal value of largest size. A coupling is the size of eQVzz/h, for the isotope's tabulated quadrupole moment Q (Stone, IAEA, INDC(NDS)-0833, 2021). A site's number counts its element's sites in the structure's order.", "Spin–orbit coupling is left out, which can move the gradients at and beside Au and In. In our tests it moved some heavy elements' by next to nothing, and Bi's in Bi₂Se₃ by over half."], "caution": "Some of these results are doubtful; see the notes after them.", "values": {"sites": {"Cu1": {"Vzz_1e21_V_per_m2": -2.81, "asymmetry": 0.17, "isotope": "63Cu", "quadrupole_coupling_size_MHz": 15.0, "highest_NQR_line_MHz": 7.51}, "Cu2": {"Vzz_1e21_V_per_m2": 1.83, "asymmetry": 0.3, "isotope": "63Cu", "quadrupole_coupling_size_MHz": 9.75, "highest_NQR_line_MHz": 4.94}, "Au": {"Vzz_1e21_V_per_m2": -7.82, "asymmetry": 0.43, "Vzz_axis": "along a", "isotope": "197Au", "quadrupole_coupling_size_MHz": 103, "highest_NQR_line_MHz": 53.3}, "In": {"Vzz_1e21_V_per_m2": -5.19, "asymmetry": 0.79, "isotope": "115In", "quadrupole_coupling_size_MHz": 96.8, "highest_NQR_line_MHz": 15.3}}}, "structure": {"cell": {"a": 4.084, "b": 5.59, "c": 12.84}, "sites": [["Cu", "4a", 0, 0, 0], ["Cu", "8h", 0, 0.0176, 0.1966], ["Au", "4e", 0, 0.25, 0.3921], ["In", "4e", 0, 0.25, 0.6154]], "relaxed_in": "r²SCAN", "starting_structure": "a calculated one from the Alexandria database"}, "ground_state": {"method": "r²SCAN", "program": "dft", "energy_above_hull_meV_per_atom": 74, "magnetic_order": "none"}, "notes_on_the_results": {"notes": ["By Löwdin's projections in the DFT code, Au's d orbitals hold 9.69 electrons, and dxy + dx²−y² − (dxz + dyz)/2 − dz² is −0.03, with z along the axis of Vzz. These counts move charge from anions to cations, so they compare only between sites with like neighbours, and to about 0.03 electron. A positive imbalance makes Vzz more positive, but uneven p orbitals, which aren't counted, often outweigh it.", "The gradient at Au is less sure than the known error says. Those of linear gold(I) were 11 to 38% too small, and those of square-planar gold(III) up to 1.9 mm/s off, most of all where the measured one is near zero.", "At Cu1, Cu2 and In, a coarser mesh of k-points may change the gradient by up to a quarter, or by 0.04 × 10²¹ V/m² where it is small.", "The remaining notes are on the crystal's structure and ground state.", "The crystal's relaxation began in space group C2/m with 10 atoms in the primitive cell, and ended within 0.03 Å of the higher symmetry of space group Imma."]}, "run_times": {"this_property": ["r²SCAN single point with electric field gradients (10 atoms, 3,000 k-points): 30 s on 16 vCPUs (Intel Xeon).", "r²SCAN single point with electric field gradients on a coarser k-mesh as a check (10 atoms, 1,296 k-points): 1.9 min on 4 vCPUs (Intel Xeon).", "r²SCAN single point (10 atoms, 576 k-points): 58 s on 4 vCPUs (Intel Xeon).", "Together these used 19 vCPU-minutes."]}}